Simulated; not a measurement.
{"molecule": "TiCl(NMe2)", "what": "The cross section and rate for the ionisation of chloro(dimethylamido)titanium by electrons, with its polarisability, in the gas", "formula": "C2H6ClNTi", "ligands": {"NMe2": "dimethylamido"}, "about": "Each species is calculated as one molecule in vacuum, in its lowest form found. Molecules are chosen to fill series, and some have never been made.", "series": ["The ions of MCl(NMe2), in the gas", "The ions of Ti(NMe2)X, in the gas", "The ions of TiClX, in the gas", "The ions of TiClₙ(NMe2), in the gas", "The ions of TiCl₂₋ₙ(NMe2)ₙ, in the gas", "The ions of TiCl(NMe2)ₙ, in the gas"], "method": {"structure": "The lowest form found of the neutral, a triplet, from starts that the learned potential OrbMol-v2 proposed. It was relaxed in ωB97X-D3(BJ), in PySCF.", "cross_section": "The binary-encounter-Bethe (BEB) model of Kim and Rudd (Phys. Rev. A 50, 3954), a formula with no fitted constant, on the binding and kinetic energies of Hartree–Fock orbitals from PySCF 2.15.1. Those are in def2-TZVP. The level with the largest share (98%) of the orbital that ωB97X-D3(BJ)'s ion lacks is moved to ωB97M-V's vertical ionisation energy, as is any that lies above that, and the others keep Hartree–Fock's energies, which are often too deep. The rates depend strongly on those levels, so they're rougher than the peak. It's the total over all the ions that a collision gives, but leaves out excitation followed by autoionisation. Orbitals of like energies are listed together. Atoms beyond Ne have that basis uncontracted, and SBKJC core potentials, after Huo and Kim (Chem. Phys. Lett. 319, 576). Ionisation from those cores is left out.", "on_G₀W₀'s_levels": "The same sum, on ωB97X-D3(BJ)'s orbitals in that basis, with their binding energies from PySCF's G₀W₀ (density-fitted, by analytic continuation), and with no level moved. Each estimates a band of the photoelectron spectrum, without spin–orbit coupling, though beyond about 20 eV a real band often breaks up into satellites. Levels that DFT puts deeper than 40 eV only keep DFT's energies, and are marked so. A level's make-up is Löwdin's, in the free atoms' orbitals. Each spin has levels of its own, which only roughly stand for the ion's multiplets.", "dipole_and_polarisability": "ωB97M-V without its VV10 term, in PySCF, with all electrons in x2c-TZVPPall and diffuse functions. The polarisability is the electronic part alone, from the dipole in small static fields."}, "checks_against_measurements": ["On 1 measured peak cross section of a transition metal's compound, BEB on Hartree–Fock's levels is off by 0.30 Å² (2.0%), but that is too few to judge. BEB on G₀W₀'s levels is off by 9.7%.", "The rates, and the cross sections away from the peak, aren't checked.", "On 23 measured first photoelectron bands of transition metals' compounds (mostly closed shells), G₀W₀ is off by a mean of 0.25 eV (2.6%) and at most 0.7 eV, which passes the limit of 5% that was set beforehand. Their deeper levels aren't checked.", "On 16 measured polarisabilities (of hydrides, halides, three metallocenes and OsO4), ωB97M-V is off by a mean of 0.31 Å³ (3.6%), which passes the limit of 6% that was set beforehand, as do its trends. It had no case like this one, so this counts as unchecked."], "vertical_ionisation_energy_eV": {"ωB97M-V": 6.86, "PBE0-D3(BJ)": 6.84, "r²SCAN-D4": 6.82, "B2GP-PLYP-D3(BJ)": 6.81, "CCSD(T)": 6.83}, "Hartree–Fock_orbitals_[binding_eV,kinetic_eV,electrons]": [[8.6, 61.6, 1, "moved to the ionisation energy"], [9.3, 40.0, 1], [9.6, 41.1, 1], [11.1, 66.6, 1], [11.6, 22.8, 3], [11.9, 57.9, 1], [12.1, 38.9, 2], [12.7, 29.6, 1], [12.9, 36.3, 1], [14.4, 34.4, 2], [15.0, 27.4, 2], [16.5, 33.9, 2], [17.1, 26.2, 2], [17.4, 29.2, 2], [22.6, 40.2, 2], [26.2, 36.8, 2], [27.8, 15.5, 2], [32.0, 47.2, 2], [47.1, 64.7, 3], [50.9, 64.9, 3], [77.5, 36.8, 1], [80.6, 36.8, 1], [306.3, 436.0, 4], [422.3, 601.9, 2]], "BEB_cross_section_Å²": {"8 eV": 0.115, "10 eV": 0.394, "12 eV": 0.932, "15 eV": 2.6, "20 eV": 5.75, "30 eV": 10.2, "50 eV": 13.8, "70 eV": 14.6, "100 eV": 14.2, "200 eV": 11.3, "500 eV": 6.7, "1000 eV": 4.07}, "its_peak": {"eV": 74, "Å²": 14.6}, "BEB_rate_coefficient_for_Maxwellian_electrons_m³_per_s": {"kT = 2 eV": {"value": 6.2e-16, "with_the_methods'_highest_and_lowest_ionisation_energies": [6.2e-16, 6.3e-16]}, "kT = 3 eV": {"value": 3.9e-15, "with_the_methods'_highest_and_lowest_ionisation_energies": [3.9e-15, 3.9e-15]}, "kT = 5 eV": {"value": 2.2e-14, "with_the_methods'_highest_and_lowest_ionisation_energies": [2.2e-14, 2.2e-14]}, "kT = 10 eV": {"value": 1.1e-13, "with_the_methods'_highest_and_lowest_ionisation_energies": [1.1e-13, 1.1e-13]}}, "on_G₀W₀'s_levels": {"G₀W₀_levels_[binding_eV,kinetic_eV,electrons,make-up]": [[6.9, 61.1, 1, "58% Ti 3d, 34% Ti 4s"], [7.8, 98.8, 1, "91% Ti 3d"], [8.9, 43.5, 2, "65% N 2p"], [10.9, 24.7, 4, "88% Cl 3p"], [11.4, 38.7, 2, "46% Cl 3p, 23% N 2p"], [11.9, 34.8, 2, "50% Cl 3p"], [13.7, 34.6, 2, "50% C 2p, 32% H 1s"], [14.4, 28.1, 2, "59% C 2p, 37% H 1s"], [15.6, 35.2, 2, "48% C 2p, 28% N 2p"], [16.0, 26.7, 2, "54% C 2p, 25% H 1s"], [16.3, 29.6, 2, "50% C 2p, 26% H 1s"], [20.3, 41.4, 2, "32% H 1s, 24% C 2p"], [23.3, 15.8, 2, "91% Cl 3s"], [23.5, 38.1, 2, "47% C 2s, 31% H 1s"], [27.6, 48.0, 2, "40% N 2s, 28% C 2s"], [42.1, 64.3, 3, "98% Ti 3p", "DFT's"], [43.8, 64.6, 3, "99% Ti 3p", "DFT's"], [67.3, 36.5, 1, "98% Ti 3s", "DFT's"], [68.9, 36.6, 1, "98% Ti 3s", "DFT's"], [280.5, 435.5, 4, "99% C 1s", "DFT's"], [391.7, 601.4, 2, "100% N 1s", "DFT's"]], "BEB_cross_section_Å²": {"8 eV": 0.116, "10 eV": 0.588, "12 eV": 1.48, "15 eV": 3.56, "20 eV": 7.16, "30 eV": 12.1, "50 eV": 15.8, "70 eV": 16.6, "100 eV": 16.0, "200 eV": 12.7, "500 eV": 7.43, "1000 eV": 4.5}, "its_peak": {"eV": 72, "Å²": 16.6}, "BEB_rate_coefficient_for_Maxwellian_electrons_m³_per_s": {"kT = 2 eV": 8.6e-16, "kT = 3 eV": 5.3e-15, "kT = 5 eV": 2.8e-14, "kT = 10 eV": 1.3e-13}, "agreement": "Its first level, at 6.92 eV, is 1% above ωB97M-V's vertical ionisation energy. Its peak is 14% above that on Hartree–Fock's levels, and its rate at kT = 3 eV is 34% above theirs."}, "in_ωB97M-V": {"dipole_moment_D": 4.49, "mean_polarisability_Å³": 14.4}, "atoms_in_ωB97X-D3(BJ)_Å": "Ti 0.000 0.000 0.000; Cl -1.897 -0.102 1.238; C 2.007 -0.010 -1.530; N 0.628 -0.401 -1.731; C 0.330 -0.904 -3.047; H 2.717 -0.840 -1.647; H 2.325 0.819 -2.176; H 2.152 0.358 -0.485; H -0.726 -1.174 -3.104; H 0.533 -0.152 -3.823; H 0.925 -1.797 -3.285", "run_times": ["ωB97X-D3(BJ) relaxations of a neutral species, with its vibrations, and its single points in four functionals and with spin–orbit coupling, and its ions at that structure, its Hartree–Fock orbitals and its dipole in small fields, in PySCF (11 atoms): 2,710 s on 4 vCPUs (AMD EPYC).", "ωB97X-D3(BJ) single points of a neutral and its cation, with the neutral's Hartree–Fock orbitals and G0W0 levels, in PySCF (11 atoms): 200 s on 4 vCPUs (Intel Xeon)."]}